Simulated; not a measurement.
{"formula": "AgScZrSe4", "space_group": "Imma", "property": "band gap", "method": {"name": "HSE06, without phonons or spin–orbit coupling, but for the values that name the coupling", "program": "dft", "known_error": "In our tests on nine compounds of Cu with an early transition metal, HSE06 was usually too wide, by 0.3 eV on average, and in two such oxides of Ag it was within 0.25."}, "values": {"band_gap_eV": 0.91, "gap_type": "direct", "valence_top_at": "Γ", "conduction_bottom_at": "Γ", "least_direct_gap_eV": 0.91, "band_gap_with_spin_orbit_eV": 0.82}, "structure": {"cell": {"a": 7.889, "b": 7.914, "c": 11.181}, "sites": [["Ag", "4e", 0, 0.25, 0.6204], ["Sc", "4a", 0, 0, 0], ["Zr", "4c", 0.25, 0.25, 0.25], ["Se", "8h", 0, 0.0162, 0.2434], ["Se", "8i", 0.2318, 0.25, 0.0106]], "relaxed_in": "r²SCAN+rVV10", "starting_structure": "a calculated one from the Alexandria database"}, "ground_state": {"method": "r²SCAN+rVV10", "program": "dft", "energy_above_hull_meV_per_atom": 6, "band_gap_eV": 0.47, "magnetic_order": "none"}, "notes_on_the_results": {"notes": ["The gap with spin–orbit coupling is HSE06's, less the 0.09 eV that the coupling takes from the gap in r²SCAN on this structure."]}, "run_times": {"this_property": ["HSE06 single point with band energies (14 atoms, 48 k-points, bands at 1 k-point): 43 s on 16 vCPUs (AMD EPYC).", "HSE06 single point (14 atoms, 48 k-points): 21 s on 16 vCPUs (AMD EPYC).", "r²SCAN single point, 2 runs (14 atoms): 5 s (3×3×3 k-mesh) and 12 s (5×5×5 k-mesh) on 4 vCPUs (AMD EPYC).", "r²SCAN single point with band energies (14 atoms, 4×4×4 k-mesh, bands at 92 k-points): 10 s on 16 vCPUs (AMD EPYC).", "r²SCAN single point with band energies (14 atoms, 4×4×4 k-mesh, bands at 4 k-points): 9 s on 4 vCPUs (AMD EPYC).", "r²SCAN+SOC single point with band energies (14 atoms, 48 k-points, with a search for the band edges over many further k-points): 31 s on 16 vCPUs (AMD EPYC).", "Together these used 30 vCPU-minutes.", "Of these, the runs added for a study of the band edges with spin–orbit coupling (methods run: r²SCAN, r²SCAN+SOC) used 13 vCPU-minutes.", "A calculation may also rest on runs that weren't added for it."]}}